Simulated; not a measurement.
{"formula": "Ag2GeSe2S", "space_group": "Cmc2_1", "property": "phonon spectrum", "method": {"name": "harmonic phonons by finite displacements in r²SCAN+rVV10", "program": "Our DFT code for the forces and phonopy 4.13 for the interpolation, with our own scripts for the force constants and sums", "known_error": "In our tests of r²SCAN, 11 of 136 crystals with a measured structure had an imaginary mode, and in 7 crystals whose lowest mode was at 20i to 73i cm⁻¹, VASP's lay within 9 cm⁻¹ of it."}, "notes": ["The force constants are from frozen waves at 6 distinct wavevectors, on a superlattice that is at least 13 Å across.", "The LO–TO splitting is from Born charges and ε∞ found by perturbation theory in our DFT code with r²SCAN.", "The optical frequencies at Γ are without the shift of the longitudinal modes.", "The zone's boundary is listed only where a wave doubles the cell.", "The dispersion's lines are in the reciprocal axes of the conventional cell, and run from Γ up to the wave that doubles the primitive cell. A point with * is interpolated, which is least sure for the lowest branches, and can make a real mode imaginary. At ζ = 0 the longitudinal modes have their shift for that direction.", "A negative frequency is an imaginary one.", "Wavevectors q are in the reciprocal axes of the conventional cell.", "The remaining notes are on the crystal's structure and ground state.", "r²SCAN+rVV10 puts Cu's and Ag's filled d levels too high, so such a compound's gap is typically 0.6 to 1.1 eV too narrow, and can close."], "caution": "Some of these results are doubtful; see the notes after them.", "structure": {"cell": {"a": 12.096, "b": 7.22, "c": 6.564}, "sites": [["Ag", "8b", 0.1376, 0.1498, 0], ["Ge", "4a", 0, 0.3439, 0.475], ["Se", "8b", 0.1633, 0.1955, 0.3924], ["S", "4a", 0, 0.3657, 0.8344]], "relaxed_in": "r²SCAN+rVV10", "starting_structure": "a calculated one from the Alexandria database"}, "values": {"has_imaginary_modes": true, "most_imaginary_frequency_cm-1": -12, "most_imaginary_at": "q = (1/2, 1/2, 0)", "highest_frequency_cm-1": 358, "optical_frequencies_at_gamma_cm-1": [21, 27, 37, 38, 40, 46, 58, 58, 67, 75, 93, 95, 112, 138, 140, 143, 151, 154, 159, 162, 167, 167, 176, 196, 199, 243, 249, 285, 292, 305, 306, 326, 340], "highest_longitudinal_frequency_at_gamma_cm-1": 358, "frequencies_at_zone_boundary_cm-1": {"q = (1/2, 1/2, 0)": [-12, 18, 23, 25, 33, 35, 40, 41, 50, 56, 70, 79, 90, 97, 97, 97, 126, 147, 149, 150, 156, 160, 160, 162, 166, 180, 194, 196, 246, 247, 284, 294, 305, 316, 329, 351], "q = (1/2, 1/2, 1/2)": [12, 12, 26, 26, 30, 30, 48, 48, 53, 53, 67, 67, 95, 95, 108, 108, 136, 136, 152, 152, 158, 158, 161, 161, 171, 171, 194, 194, 248, 248, 294, 294, 311, 311, 337, 337], "q = (0, 0, 1/2)": [17, 17, 26, 26, 29, 29, 40, 40, 60, 60, 60, 60, 88, 88, 106, 106, 147, 147, 150, 150, 154, 154, 158, 158, 171, 171, 197, 197, 249, 249, 297, 297, 307, 307, 338, 338], "q = (1, 0, 1/2)": [21, 21, 28, 28, 38, 38, 41, 41, 57, 57, 66, 66, 93, 93, 106, 106, 145, 145, 149, 149, 155, 155, 162, 162, 167, 167, 197, 197, 245, 245, 296, 296, 314, 314, 337, 337], "q = (1, 0, 0)": [23, 25, 28, 29, 32, 38, 38, 43, 53, 64, 65, 66, 84, 89, 97, 116, 136, 140, 143, 153, 155, 158, 162, 164, 165, 171, 198, 199, 243, 244, 287, 292, 306, 322, 327, 345]}, "dispersion_cm-1": {"(ζ, 0, 0)": {"ζ = 0": [0, 0, 0, 21, 27, 37, 38, 40, 46, 58, 59, 67, 82, 93, 95, 112, 138, 140, 143, 151, 154, 159, 162, 167, 167, 176, 196, 203, 243, 249, 285, 292, 307, 319, 326, 340], "ζ = 1/12*": [-4, 4, 9, 21, 27, 37, 38, 39, 46, 58, 59, 67, 82, 94, 95, 113, 138, 140, 143, 151, 154, 159, 162, 167, 167, 176, 196, 203, 243, 249, 285, 292, 306, 319, 326, 340], "ζ = 1/2*": [18, 20, 23, 30, 35, 36, 39, 40, 46, 57, 59, 65, 82, 95, 96, 115, 137, 139, 143, 152, 154, 160, 160, 166, 167, 174, 196, 200, 245, 247, 286, 292, 306, 320, 327, 342], "ζ = 1": [23, 25, 28, 29, 32, 38, 38, 43, 53, 64, 65, 66, 84, 89, 97, 116, 136, 140, 143, 153, 155, 158, 162, 164, 165, 171, 198, 199, 243, 244, 287, 292, 306, 322, 327, 345]}, "(0, ζ, 0)": {"ζ = 0": [0, 0, 0, 21, 27, 37, 38, 40, 46, 58, 59, 67, 75, 93, 95, 113, 138, 140, 143, 151, 159, 159, 162, 167, 169, 176, 196, 199, 246, 249, 285, 294, 305, 307, 326, 358], "ζ = 1/2*": [10, 18, 22, 29, 30, 36, 39, 42, 52, 58, 70, 78, 88, 94, 97, 99, 125, 146, 151, 151, 156, 157, 162, 163, 166, 180, 194, 197, 245, 247, 283, 294, 305, 317, 329, 352], "ζ = 1": [23, 25, 28, 29, 32, 38, 38, 43, 53, 64, 65, 66, 84, 89, 97, 116, 136, 140, 143, 153, 155, 158, 162, 164, 165, 171, 198, 199, 243, 244, 287, 292, 306, 322, 327, 345]}, "(0, 0, ζ)": {"ζ = 0": [0, 0, 0, 21, 27, 37, 38, 40, 46, 58, 58, 67, 75, 93, 95, 112, 138, 140, 143, 154, 159, 161, 162, 167, 168, 176, 196, 199, 243, 249, 292, 299, 305, 307, 340, 341], "ζ = 1/4*": [16, 17, 20, 27, 30, 35, 39, 40, 52, 57, 58, 65, 81, 91, 92, 113, 140, 144, 146, 154, 158, 159, 160, 164, 169, 172, 196, 198, 246, 249, 293, 300, 306, 307, 339, 339], "ζ = 1/2": [17, 17, 26, 26, 29, 29, 40, 40, 60, 60, 60, 60, 88, 88, 106, 106, 147, 147, 150, 150, 154, 154, 158, 158, 171, 171, 197, 197, 249, 249, 297, 297, 307, 307, 338, 338]}}, "density_of_states": {"bin_width_cm-1": 20, "percent_of_modes": [4, 14, 10, 5, 8, 3, 2, 15, 11, 6, 0, 0, 6, 0, 6, 5, 4, 2], "percent_imaginary": 0.2}, "mean_frequency_cm-1": null, "zero_point_energy_meV_per_atom": null, "vibrational_entropy_J_per_K_mol_atoms": null, "isochoric_heat_capacity_J_per_K_mol_atoms": null}, "ground_state": {"method": "r²SCAN+rVV10", "program": "our DFT code", "energy_above_hull_meV_per_atom": 31, "magnetic_order": "none"}, "notes_on_the_results": {"notes": ["There are imaginary modes at 1 of the 6 wavevectors that were calculated. The lowest calculated mode is 12i cm⁻¹ at q = (1/2, 1/2, 0). It has 68% of its kinetic energy on Ag and 23% on Se. Ag moves furthest. So the crystal would probably distort at 0 K, unless zero-point motion prevents it. Heat can make such a structure stable, which harmonic phonons can't show.", "The sums over the modes don't count as values, since they need every mode to be real. With every imaginary mode, which is 0.2% of all, taken as a real one of the same size, the sums over the zone give a mean frequency of 144 cm⁻¹, a zero-point energy of 26.8 meV per atom, and at 298 K an entropy of 42.5 and a heat capacity of 23.6 J/(K·mol of atoms). The lowest gap in the spectrum runs from 116 to 125 cm⁻¹."]}, "run_times": {"this_property": ["Our DFT code, r²SCAN+rVV10 single point, 87 runs: from 26 s (12 atoms, 256 k-points) to 2.9 min (24 atoms, 128 k-points) on 16 vCPUs, summing to 1.9 h.", "Our DFT code, r²SCAN DFPT permittivity and Born charges with their ground state (12 atoms, 120 k-points, further k-points of its own for the field's response): 2.2 min on 16 vCPUs (AMD EPYC).", "phonopy, phonon spectrum and thermal properties from given force constants (12 atoms): 5 s on 4 vCPUs (Intel Xeon).", "phonopy, phonon density of states from given force constants (12 atoms): 3 s on 4 vCPUs (Intel Xeon).", "phonopy, phonon dispersion from given force constants (12 atoms): 2 s on 4 vCPUs (Intel Xeon).", "Together these used 31 vCPU-hours."]}}